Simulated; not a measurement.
{"material": "monolayer BiOI on TaSe₂", "family": "contacts to monolayer semiconductors", "design": {"channel": "BiOI", "contact": "TaSe2", "face": null}, "system": "monolayer BiOI on TaSe₂", "channel": "BiOI", "contact": "TaSe₂", "contact_structure": "2H", "contact_face": "(0001)", "method": "One unstrained sheet on a slab of the contact, relaxed in r²SCAN+rVV10 by our DFT code, with 0.1 eV of Gaussian smearing, from a structure that the learned potential PET-MAD had chosen and relaxed. The Fermi level and the electrostatic potential are from r²SCAN+rVV10 single points in our DFT code. The work of separation is from r²SCAN+rVV10 single points on the whole and its two parts, in our DFT code. The free sheet's HSE06 band edges, from our DFT code, with spin–orbit shifts from HSE06 runs with and without the coupling in our DFT code, are placed by the electrostatic potential at the sheet's innermost atoms. The values are the cells' weighted mean. The contact's top face has distorted and its underside hasn't, so the change in the vacuum level is counted from that top face, with the sheet removed and the contact's atoms left in place. That face's work function is from a single point on each bare slab, in r²SCAN+rVV10 in our DFT code, and wasn't checked against experiment. The check against measurements used spin–orbit shifts from r²SCAN+rVV10 in VASP, and wasn't repeated with the shifts that are used here.", "check_against_measurements": {"summary": "Against published spectra of 18 monolayers on clean conductors (such as those of Bruix et al.), hole barriers were 0.20 eV off (root mean square, and 0.64 at worst), and the change from one channel to another 0.13 eV off, while three monolayer transistors' electron barriers (Xing et al. and Liu et al.) were 0.16 to 0.63 eV under the calculated ones. The change from one contact to another is much less sure: in those spectra it was 0.23 eV off, no better than predicting no change (0.20), and in devices, mostly of thicker flakes that were calculated as one sheet, it was 0.34 eV off against 0.42, a gain that rests on one laboratory's series, with only 5 of 14 large calculated changes measured at half their size or more. One more measured contact gave no result, as its relaxation didn't settle. A later comparison, with one spectrum each of MoSSe, WSSe, PtTe₂, phosphorene, arsenene and PbI₂ (such as that of Sakano et al.), was worse: their hole barriers were 0.38 eV off (0.73 for phosphorene), and a change of channel 0.41 eV, against 0.73 for predicting none. Beyond those, only the dichalcogenides of Mo and W, PtSe₂, InSe and GaSe were compared. The other properties, the metallic compounds and most of the other contacts weren't.", "properties": {"electron barrier": {"bar": "missed, with an error of 0.23 eV in a change of contact in spectra, against 0.20 for predicting no change, though it met the bar in devices and, over all the spectra, for a change of channel", "least_change_taken_as_resolved": "0.45 eV"}, "hole barrier": {"bar": "missed, with an error of 0.23 eV in a change of contact in spectra, against 0.20 for predicting no change, though it met the bar in devices and, over all the spectra, for a change of channel", "least_change_taken_as_resolved": "0.45 eV"}}, "failed": {"a barrier's change between two contacts, against spectra": "an error in a change of 0.23 eV, against a bar of 0.40 and 0.20 for predicting no change, though it beat that against devices"}}, "limits": "This is an ideal, clean and static contact to an undoped sheet, unlike a metal that is evaporated straight onto one. The free sheet's edges are moved rigidly, which leaves out the contact's screening of the gap and the mixing of their states. Barriers read from transistors can be far lower. Only pure Fe, Co and Ni have spin, and no charge density wave is looked for, though a contact's free top layer can relax into one. The sheet can shift one thin slab's work function by up to about 0.3 eV.", "definitions": "The electron barrier is the sheet's conduction edge less the Fermi level, and the hole barrier the Fermi level less its valence edge. The spacing is between the two facing planes of atoms. The work of separation parts the two without letting either relax.", "free_sheet": {"structure": "matlockite type", "lattice_A": [3.984, 3.984], "ionisation_energy_eV": 6.767, "electron_affinity_eV": 4.824}, "values": {"electron_barrier_eV": 0.638, "hole_barrier_eV": 1.305, "work_function_of_slab_underside_eV": 5.604, "work_function_of_bare_top_face_eV": 5.581, "vacuum_level_change_on_adding_sheet_eV": -0.096, "rigid_work_of_separation_J_per_m2": 0.238, "spacing_between_outer_planes_A": 3.565}, "cells": [{"contact_thickness": "2 layers", "contact_strains": [0.0325, -0.0065], "area_A2": 158.76, "weight": 0.52, "values": {"electron_barrier_eV": 0.676, "hole_barrier_eV": 1.267, "work_function_of_slab_underside_eV": 5.638, "work_function_of_bare_top_face_eV": 5.609, "vacuum_level_change_on_adding_sheet_eV": -0.086, "rigid_work_of_separation_J_per_m2": 0.233, "spacing_between_outer_planes_A": 3.57}, "largest_force_eV_per_A": 0.039, "structure_from_learned_potential": {"cell_A": [[3.984, 11.953, 0.0], [-11.953, 3.984, 0.0], [0.0, 0.0, 33.555]], "symbols": ["Bi", "I", "Bi", "O", "O", "I", "Bi", "I", "Bi", "O", "O", "I", "Bi", "I", "Bi", "O", "O", "I", "Bi", "I", "Bi", "O", "O", "I", "Bi", "I", "Bi", "O", "O", "I", "Bi", "I", "Bi", "O", "O", "I", "Bi", "I", "Bi", "O", "O", "I", "Bi", "I", "Bi", "O", "O", "I", "Bi", "I", "Bi", "O", "O", "I", "Bi", "I", "Bi", "O", "O", "I", "Se", "Se", "Se", "Se", "Se", "Se", "Se", "Se", "Se", "Se", "Se", "Se", "Se", "Se", "Se", "Ta", "Ta", "Ta", "Ta", "Ta", "Ta", "Ta", "Ta", "Ta", "Ta", "Ta", "Ta", "Ta", "Ta", "Ta", "Se", "Se", "Se", "Se", "Se", "Se", "Se", "Se", "Se", "Se", "Se", "Se", "Se", "Se", "Se", "Se", "Se", "Se", "Se", "Se", "Se", "Se", "Se", "Se", "Se", "Se", "Se", "Se", "Se", "Se", "Ta", "Ta", "Ta", "Ta", "Ta", "Ta", "Ta", "Ta", "Ta", "Ta", "Ta", "Ta", "Ta", "Ta", "Ta", "Se", "Se", "Se", "Se", "Se", "Se", "Se", "Se", "Se", "Se", "Se", "Se", "Se", "Se", "Se"], "positions_A": [[-15.646, 17.347, 24.684], [-13.656, 19.336, 26.555], [-13.659, 19.337, 22.24], [-15.645, 19.337, 23.46], [-13.656, 17.341, 23.46], [-15.631, 17.35, 20.358], [-15.646, 21.332, 24.682], [-13.657, 23.322, 26.554], [-13.656, 23.318, 22.24], [-15.646, 23.322, 23.458], [-13.654, 21.33, 23.462], [-15.62, 21.336, 20.368], [-15.645, 25.316, 24.678], [-13.659, 27.308, 26.553], [-13.655, 27.3, 22.236], [-15.646, 27.307, 23.454], [-13.653, 25.318, 23.459], [-15.62, 25.332, 20.37], [-11.66, 17.346, 24.68], [-9.67, 19.334, 26.55], [-9.673, 19.338, 22.233], [-11.661, 19.335, 23.459], [-9.67, 17.343, 23.45], [-11.682, 17.329, 20.372], [-11.659, 21.329, 24.683], [-9.67, 23.318, 26.552], [-9.675, 23.324, 22.234], [-11.661, 23.321, 23.461], [-9.67, 21.326, 23.453], [-11.68, 21.33, 20.368], [-11.66, 25.314, 24.684], [-9.67, 27.303, 26.554], [-9.676, 27.308, 22.237], [-11.661, 27.306, 23.46], [-9.671, 25.309, 23.456], [-11.667, 25.321, 20.36], [-7.676, 13.36, 24.676], [-5.69, 15.354, 26.551], [-5.688, 15.348, 22.234], [-7.677, 15.353, 23.45], [-5.684, 13.366, 23.455], [-7.662, 13.386, 20.361], [-7.676, 17.345, 24.676], [-5.689, 19.338, 26.549], [-5.69, 19.334, 22.232], [-7.677, 19.336, 23.45], [-5.685, 17.348, 23.452], [-7.672, 17.358, 20.352], [-7.676, 21.331, 24.676], [-5.688, 23.321, 26.548], [-5.69, 23.32, 22.232], [-7.677, 23.318, 23.451], [-5.686, 21.33, 23.45], [-7.682, 21.316, 20.351], [-7.677, 25.316, 24.677], [-5.687, 27.304, 26.548], [-5.688, 27.306, 22.232], [-7.677, 27.302, 23.455], [-5.686, 25.313, 23.449], [-7.691, 25.288, 20.362], [0.852, 10.276, 16.762], [0.579, 6.822, 16.765], [0.306, 3.36, 16.769], [0.033, -0.103, 16.767], [-2.079, 12.112, 16.82], [-2.338, 8.658, 16.796], [-2.599, 5.21, 16.775], [-2.863, 1.768, 16.762], [-5.035, 13.986, 16.8], [-5.292, 10.531, 16.82], [-5.549, 7.074, 16.835], [-5.806, 3.615, 16.836], [-8.211, 12.379, 16.767], [-8.489, 8.932, 16.77], [-8.759, 5.484, 16.783], [-1.204, 10.338, 15.156], [-1.457, 6.884, 15.137], [-1.715, 3.434, 15.123], [2.0, 11.937, 15.117], [-4.115, 12.194, 15.184], [-4.395, 8.742, 15.186], [-4.669, 5.291, 15.184], [-4.933, 1.838, 15.173], [-7.047, 14.048, 15.134], [-7.299, 10.592, 15.146], [-7.556, 7.142, 15.162], [-7.823, 3.692, 15.176], [1.722, 8.486, 15.118], [1.443, 5.029, 15.122], [-10.776, 5.555, 15.127], [0.818, 10.269, 13.485], [0.56, 6.814, 13.478], [0.302, 3.356, 13.475], [0.042, -0.104, 13.478], [-2.096, 12.125, 13.523], [-2.371, 8.672, 13.516], [-2.642, 5.22, 13.506], [-2.906, 1.769, 13.495], [-4.995, 13.976, 13.524], [-5.262, 10.525, 13.526], [-5.533, 7.073, 13.528], [-5.806, 3.623, 13.528], [-8.191, 12.376, 13.489], [-8.455, 8.922, 13.503], [-8.717, 5.472, 13.516], [-0.354, 8.677, 10.287], [-0.62, 5.224, 10.287], [-0.885, 1.771, 10.287], [2.833, 10.271, 10.287], [-3.276, 10.537, 10.287], [-3.542, 7.084, 10.287], [-3.807, 3.63, 10.287], [-0.088, 12.13, 10.287], [-6.198, 12.396, 10.287], [-6.464, 8.943, 10.287], [-6.729, 5.49, 10.287], [-3.01, 13.99, 10.287], [-9.386, 10.802, 10.287], [-9.651, 7.349, 10.287], [-9.917, 3.896, 10.287], [-1.24, 10.448, 8.652], [-1.505, 6.995, 8.652], [-1.771, 3.542, 8.652], [1.948, 12.042, 8.652], [-4.162, 12.308, 8.652], [-4.427, 8.854, 8.652], [-4.693, 5.401, 8.652], [-4.958, 1.948, 8.652], [-7.084, 14.167, 8.652], [-7.349, 10.714, 8.652], [-7.615, 7.261, 8.652], [-7.88, 3.807, 8.652], [1.682, 8.589, 8.652], [1.417, 5.136, 8.652], [-10.802, 5.667, 8.652], [-0.354, 8.677, 7.0], [-0.62, 5.224, 7.0], [-0.885, 1.771, 7.0], [2.833, 10.271, 7.0], [-3.276, 10.537, 7.0], [-3.542, 7.084, 7.0], [-3.807, 3.63, 7.0], [-0.088, 12.13, 7.0], [-6.198, 12.396, 7.0], [-6.464, 8.943, 7.0], [-6.729, 5.49, 7.0], [-3.01, 13.99, 7.0], [-9.386, 10.802, 7.0], [-9.651, 7.349, 7.0], [-9.917, 3.896, 7.0]]}, "structure_after_dft": {"cell_A": [[3.984, 11.953, 0.0], [-11.953, 3.984, 0.0], [0.0, 0.0, 33.555]], "symbols": ["Bi", "I", "Bi", "O", "O", "I", "Bi", "I", "Bi", "O", "O", "I", "Bi", "I", "Bi", "O", "O", "I", "Bi", "I", "Bi", "O", "O", "I", "Bi", "I", "Bi", "O", "O", "I", "Bi", "I", "Bi", "O", "O", "I", "Bi", "I", "Bi", "O", "O", "I", "Bi", "I", "Bi", "O", "O", "I", "Bi", "I", "Bi", "O", "O", "I", "Bi", "I", "Bi", "O", "O", "I", "Se", "Se", "Se", "Se", "Se", "Se", "Se", "Se", "Se", "Se", "Se", "Se", "Se", "Se", "Se", "Ta", "Ta", "Ta", "Ta", "Ta", "Ta", "Ta", "Ta", "Ta", "Ta", "Ta", "Ta", "Ta", "Ta", "Ta", "Se", "Se", "Se", "Se", "Se", "Se", "Se", "Se", "Se", "Se", "Se", "Se", "Se", "Se", "Se", "Se", "Se", "Se", "Se", "Se", "Se", "Se", "Se", "Se", "Se", "Se", "Se", "Se", "Se", "Se", "Ta", "Ta", "Ta", "Ta", "Ta", "Ta", "Ta", "Ta", "Ta", "Ta", "Ta", "Ta", "Ta", "Ta", "Ta", "Se", "Se", "Se", "Se", "Se", "Se", "Se", "Se", "Se", "Se", "Se", "Se", "Se", "Se", "Se"], "positions_A": [[-15.647, 17.35, 24.639], [-13.652, 19.34, 26.491], [-13.655, 19.343, 22.196], [-15.645, 19.341, 23.418], [-13.655, 17.345, 23.419], [-15.637, 17.348, 20.337], [-15.646, 21.334, 24.637], [-13.654, 23.328, 26.491], [-13.653, 23.324, 22.196], [-15.646, 23.328, 23.417], [-13.653, 21.334, 23.42], [-15.626, 21.339, 20.348], [-15.646, 25.317, 24.636], [-13.656, 27.314, 26.491], [-13.65, 27.303, 22.194], [-15.646, 27.313, 23.414], [-13.652, 25.323, 23.419], [-15.624, 25.339, 20.35], [-11.661, 17.351, 24.636], [-9.668, 19.339, 26.489], [-9.666, 19.344, 22.194], [-11.661, 19.34, 23.417], [-9.668, 17.348, 23.413], [-11.679, 17.331, 20.348], [-11.66, 21.333, 24.637], [-9.667, 23.322, 26.491], [-9.669, 23.333, 22.194], [-11.661, 23.326, 23.419], [-9.668, 21.33, 23.414], [-11.683, 21.33, 20.354], [-11.66, 25.318, 24.638], [-9.667, 27.307, 26.491], [-9.67, 27.319, 22.194], [-11.661, 27.311, 23.418], [-9.669, 25.313, 23.416], [-11.668, 25.318, 20.34], [-7.676, 13.362, 24.634], [-5.686, 15.361, 26.491], [-5.685, 15.351, 22.194], [-7.677, 15.36, 23.412], [-5.683, 13.37, 23.416], [-7.666, 13.394, 20.342], [-7.676, 17.348, 24.635], [-5.685, 19.345, 26.489], [-5.687, 19.339, 22.194], [-7.676, 19.342, 23.41], [-5.685, 17.353, 23.414], [-7.672, 17.362, 20.335], [-7.678, 21.335, 24.635], [-5.684, 23.327, 26.488], [-5.685, 23.325, 22.194], [-7.676, 23.323, 23.412], [-5.686, 21.336, 23.412], [-7.681, 21.321, 20.326], [-7.677, 25.321, 24.635], [-5.684, 27.31, 26.487], [-5.683, 27.312, 22.194], [-7.676, 27.308, 23.415], [-5.684, 25.318, 23.411], [-7.69, 25.292, 20.346], [0.834, 10.318, 16.774], [0.575, 6.9, 16.741], [0.292, 3.365, 16.765], [0.019, -0.057, 16.781], [-2.064, 12.138, 16.809], [-2.359, 8.687, 16.741], [-2.632, 5.243, 16.792], [-2.87, 1.798, 16.694], [-5.083, 14.041, 16.781], [-5.252, 10.597, 16.788], [-5.546, 7.096, 16.862], [-5.793, 3.676, 16.84], [-8.194, 12.359, 16.745], [-8.55, 8.949, 16.748], [-8.745, 5.521, 16.731], [-1.189, 10.354, 15.125], [-1.471, 6.831, 15.11], [-1.717, 3.554, 15.095], [2.02, 11.906, 15.088], [-4.054, 12.334, 15.158], [-4.491, 8.722, 15.151], [-4.665, 5.352, 15.148], [-5.004, 1.92, 15.14], [-7.154, 14.103, 15.11], [-7.256, 10.516, 15.122], [-7.477, 7.227, 15.138], [-7.771, 3.674, 15.148], [1.767, 8.609, 15.091], [1.326, 5.061, 15.101], [-10.768, 5.563, 15.104], [0.803, 10.31, 13.429], [0.565, 6.889, 13.463], [0.296, 3.361, 13.443], [0.036, -0.058, 13.427], [-2.081, 12.151, 13.489], [-2.384, 8.7, 13.523], [-2.669, 5.254, 13.441], [-2.905, 1.798, 13.511], [-5.047, 14.032, 13.502], [-5.226, 10.597, 13.517], [-5.538, 7.098, 13.45], [-5.799, 3.683, 13.471], [-8.172, 12.357, 13.47], [-8.518, 8.943, 13.487], [-8.711, 5.513, 13.524], [-0.354, 8.677, 10.375], [-0.62, 5.224, 10.375], [-0.885, 1.771, 10.375], [2.833, 10.271, 10.375], [-3.276, 10.537, 10.375], [-3.542, 7.084, 10.375], [-3.807, 3.63, 10.375], [-0.088, 12.13, 10.375], [-6.198, 12.396, 10.375], [-6.464, 8.943, 10.375], [-6.729, 5.49, 10.375], [-3.01, 13.99, 10.375], [-9.386, 10.802, 10.375], [-9.651, 7.349, 10.375], [-9.917, 3.896, 10.375], [-1.24, 10.448, 8.733], [-1.505, 6.995, 8.733], [-1.771, 3.542, 8.733], [1.948, 12.042, 8.733], [-4.162, 12.308, 8.733], [-4.427, 8.854, 8.733], [-4.693, 5.401, 8.733], [-4.958, 1.948, 8.733], [-7.084, 14.167, 8.733], [-7.349, 10.714, 8.733], [-7.615, 7.261, 8.733], [-7.88, 3.807, 8.733], [1.682, 8.589, 8.733], [1.417, 5.136, 8.733], [-10.802, 5.667, 8.733], [-0.354, 8.677, 7.08], [-0.62, 5.224, 7.08], [-0.885, 1.771, 7.08], [2.833, 10.271, 7.08], [-3.276, 10.537, 7.08], [-3.542, 7.084, 7.08], [-3.807, 3.63, 7.08], [-0.088, 12.13, 7.08], [-6.198, 12.396, 7.08], [-6.464, 8.943, 7.08], [-6.729, 5.49, 7.08], [-3.01, 13.99, 7.08], [-9.386, 10.802, 7.08], [-9.651, 7.349, 7.08], [-9.917, 3.896, 7.08]]}}, {"contact_thickness": "2 layers", "contact_strains": [-0.0034, -0.0248], "area_A2": 190.51, "weight": 0.48, "values": {"electron_barrier_eV": 0.598, "hole_barrier_eV": 1.345, "work_function_of_slab_underside_eV": 5.566, "work_function_of_bare_top_face_eV": 5.551, "vacuum_level_change_on_adding_sheet_eV": -0.106, "rigid_work_of_separation_J_per_m2": 0.244, "spacing_between_outer_planes_A": 3.561}, "largest_force_eV_per_A": 0.032, "structure_from_learned_potential": {"cell_A": [[3.984, 7.969, 0.0], [-19.922, 7.969, 0.0], [0.0, 0.0, 33.732]], "symbols": ["Bi", "I", "Bi", "O", "O", "I", "Bi", "I", "Bi", "O", "O", "I", "Bi", "I", "Bi", "O", "O", "I", "Bi", "I", "Bi", "O", "O", "I", "Bi", "I", "Bi", "O", "O", "I", "Bi", "I", "Bi", "O", "O", "I", "Bi", "I", "Bi", "O", "O", "I", "Bi", "I", "Bi", "O", "O", "I", "Bi", "I", "Bi", "O", "O", "I", "Bi", "I", "Bi", "O", "O", "I", "Bi", "I", "Bi", "O", "O", "I", "Bi", "I", "Bi", "O", "O", "I", "Se", "Se", "Se", "Se", "Se", "Se", "Se", "Se", "Se", "Se", "Se", "Se", "Se", "Se", "Se", "Se", "Se", "Se", "Se", "Ta", "Ta", "Ta", "Ta", "Ta", "Ta", "Ta", "Ta", "Ta", "Ta", "Ta", "Ta", "Ta", "Ta", "Ta", "Ta", "Ta", "Ta", "Ta", "Se", "Se", "Se", "Se", "Se", "Se", "Se", "Se", "Se", "Se", "Se", "Se", "Se", "Se", "Se", "Se", "Se", "Se", "Se", "Se", "Se", "Se", "Se", "Se", "Se", "Se", "Se", "Se", "Se", "Se", "Se", "Se", "Se", "Se", "Se", "Se", "Se", "Se", "Ta", "Ta", "Ta", "Ta", "Ta", "Ta", "Ta", "Ta", "Ta", "Ta", "Ta", "Ta", "Ta", "Ta", "Ta", "Ta", "Ta", "Ta", "Ta", "Se", "Se", "Se", "Se", "Se", "Se", "Se", "Se", "Se", "Se", "Se", "Se", "Se", "Se", "Se", "Se", "Se", "Se", "Se"], "positions_A": [[-31.487, 23.681, 24.862], [-29.495, 25.67, 26.726], [-29.509, 25.679, 22.411], [-31.49, 25.675, 23.64], [-29.504, 23.677, 23.628], [-31.5, 23.684, 20.534], [-31.487, 27.673, 24.865], [-29.497, 29.659, 26.73], [-29.502, 29.662, 22.418], [-31.488, 29.663, 23.643], [-29.501, 27.665, 23.635], [-31.484, 27.658, 20.54], [-27.505, 23.681, 24.844], [-25.512, 25.669, 26.711], [-25.522, 25.677, 22.396], [-27.51, 25.671, 23.625], [-25.517, 23.681, 23.612], [-27.529, 23.662, 20.53], [-27.503, 27.663, 24.853], [-25.51, 29.652, 26.719], [-25.525, 29.663, 22.403], [-27.508, 29.657, 23.635], [-25.519, 27.662, 23.619], [-27.532, 27.666, 20.534], [-23.518, 19.705, 24.832], [-21.532, 21.701, 26.706], [-21.528, 21.694, 22.389], [-23.519, 21.695, 23.606], [-21.522, 19.713, 23.614], [-23.501, 19.724, 20.519], [-23.519, 23.685, 24.832], [-21.53, 25.679, 26.703], [-21.534, 25.677, 22.387], [-23.523, 25.675, 23.607], [-21.527, 23.692, 23.609], [-23.516, 23.699, 20.517], [-23.52, 27.668, 24.837], [-21.528, 29.658, 26.705], [-21.536, 29.661, 22.39], [-23.525, 29.656, 23.615], [-21.53, 27.67, 23.609], [-23.533, 27.655, 20.519], [-19.533, 19.716, 24.845], [-17.547, 21.707, 26.717], [-17.538, 21.7, 22.404], [-19.529, 21.702, 23.616], [-17.538, 19.714, 23.627], [-19.516, 19.721, 20.517], [-19.534, 23.697, 24.836], [-17.548, 25.69, 26.71], [-17.538, 25.681, 22.395], [-19.532, 25.683, 23.609], [-17.536, 23.699, 23.62], [-19.509, 23.7, 20.519], [-15.548, 15.725, 24.863], [-13.561, 17.712, 26.732], [-13.558, 17.709, 22.42], [-15.547, 17.715, 23.64], [-13.558, 15.718, 23.639], [-15.533, 15.712, 20.56], [-15.548, 19.712, 24.858], [-13.562, 21.702, 26.73], [-13.556, 21.696, 22.418], [-15.544, 21.704, 23.633], [-13.555, 19.708, 23.637], [-15.539, 19.725, 20.558], [-15.548, 23.699, 24.852], [-13.562, 25.69, 26.724], [-13.555, 25.684, 22.412], [-15.544, 25.69, 23.624], [-13.554, 23.696, 23.632], [-15.539, 23.72, 20.534], [0.895, 6.762, 16.926], [0.468, 3.415, 16.906], [0.038, 0.076, 16.911], [-1.838, 8.876, 16.968], [-2.252, 5.517, 16.966], [-2.67, 2.154, 16.949], [-4.581, 10.969, 16.946], [-5.003, 7.617, 16.949], [-5.414, 4.262, 16.958], [-7.708, 9.722, 16.944], [-8.136, 6.356, 16.945], [-10.421, 11.82, 16.937], [-10.842, 8.474, 16.933], [-11.268, 5.12, 16.938], [-13.169, 13.918, 16.974], [-13.582, 10.558, 16.968], [-13.995, 7.201, 16.954], [-16.323, 12.666, 16.934], [-16.738, 9.31, 16.959], [-1.078, 7.07, 15.282], [-1.507, 3.715, 15.268], [2.062, 8.322, 15.253], [-3.786, 9.155, 15.287], [-4.204, 5.802, 15.291], [-4.632, 2.451, 15.288], [-6.526, 11.27, 15.268], [-6.95, 7.905, 15.272], [-7.361, 4.542, 15.278], [-9.649, 10.012, 15.261], [-10.077, 6.659, 15.263], [-12.399, 12.111, 15.293], [-12.812, 8.753, 15.283], [-13.221, 5.398, 15.269], [-15.1, 14.193, 15.268], [-15.531, 10.845, 15.283], [-15.961, 7.494, 15.293], [1.661, 4.961, 15.243], [-18.665, 9.574, 15.25], [0.869, 6.78, 13.583], [0.454, 3.42, 13.581], [0.045, 0.064, 13.584], [-1.842, 8.882, 13.606], [-2.268, 5.53, 13.599], [-2.692, 2.172, 13.59], [-4.564, 10.969, 13.603], [-4.984, 7.616, 13.61], [-5.404, 4.265, 13.61], [-7.705, 9.721, 13.587], [-8.126, 6.358, 13.592], [-10.445, 11.828, 13.6], [-10.861, 8.472, 13.594], [-11.275, 5.114, 13.589], [-13.151, 13.917, 13.602], [-13.578, 10.567, 13.608], [-14.007, 7.214, 13.606], [-16.298, 12.65, 13.588], [-16.712, 9.298, 13.595], [-0.35, 5.173, 10.353], [-0.769, 1.818, 10.353], [2.796, 6.431, 10.353], [-3.076, 7.27, 10.353], [-3.495, 3.915, 10.353], [0.07, 8.528, 10.353], [-5.802, 9.367, 10.353], [-6.221, 6.012, 10.353], [-6.641, 2.656, 10.353], [-8.948, 8.109, 10.353], [-9.367, 4.753, 10.353], [-11.674, 10.206, 10.353], [-12.093, 6.85, 10.353], [-8.528, 11.464, 10.353], [-14.4, 12.303, 10.353], [-14.819, 8.948, 10.353], [-11.254, 13.561, 10.353], [-17.546, 11.045, 10.353], [-17.965, 7.689, 10.353], [-1.118, 6.99, 8.684], [-1.538, 3.635, 8.684], [2.027, 8.248, 8.684], [-3.845, 9.087, 8.684], [-4.264, 5.732, 8.684], [-4.684, 2.377, 8.684], [-6.571, 11.184, 8.684], [-6.99, 7.829, 8.684], [-7.41, 4.474, 8.684], [-9.716, 9.926, 8.684], [-10.136, 6.571, 8.684], [-12.443, 12.023, 8.684], [-12.862, 8.668, 8.684], [-13.282, 5.313, 8.684], [-15.169, 14.12, 8.684], [-15.588, 10.765, 8.684], [-16.008, 7.41, 8.684], [1.608, 4.893, 8.684], [-18.734, 9.507, 8.684], [-0.35, 5.173, 7.0], [-0.769, 1.818, 7.0], [2.796, 6.431, 7.0], [-3.076, 7.27, 7.0], [-3.495, 3.915, 7.0], [0.07, 8.528, 7.0], [-5.802, 9.367, 7.0], [-6.221, 6.012, 7.0], [-6.641, 2.656, 7.0], [-8.948, 8.109, 7.0], [-9.367, 4.753, 7.0], [-11.674, 10.206, 7.0], [-12.093, 6.85, 7.0], [-8.528, 11.464, 7.0], [-14.4, 12.303, 7.0], [-14.819, 8.948, 7.0], [-11.254, 13.561, 7.0], [-17.546, 11.045, 7.0], [-17.965, 7.689, 7.0]]}, "structure_after_dft": {"cell_A": [[3.984, 7.969, 0.0], [-19.922, 7.969, 0.0], [0.0, 0.0, 33.732]], "symbols": ["Bi", "I", "Bi", "O", "O", "I", "Bi", "I", "Bi", "O", "O", "I", "Bi", "I", "Bi", "O", "O", "I", "Bi", "I", "Bi", "O", "O", "I", "Bi", "I", "Bi", "O", "O", "I", "Bi", "I", "Bi", "O", "O", "I", "Bi", "I", "Bi", "O", "O", "I", "Bi", "I", "Bi", "O", "O", "I", "Bi", "I", "Bi", "O", "O", "I", "Bi", "I", "Bi", "O", "O", "I", "Bi", "I", "Bi", "O", "O", "I", "Bi", "I", "Bi", "O", "O", "I", "Se", "Se", "Se", "Se", "Se", "Se", "Se", "Se", "Se", "Se", "Se", "Se", "Se", "Se", "Se", "Se", "Se", "Se", "Se", "Ta", "Ta", "Ta", "Ta", "Ta", "Ta", "Ta", "Ta", "Ta", "Ta", "Ta", "Ta", "Ta", "Ta", "Ta", "Ta", "Ta", "Ta", "Ta", "Se", "Se", "Se", "Se", "Se", "Se", "Se", "Se", "Se", "Se", "Se", "Se", "Se", "Se", "Se", "Se", "Se", "Se", "Se", "Se", "Se", "Se", "Se", "Se", "Se", "Se", "Se", "Se", "Se", "Se", "Se", "Se", "Se", "Se", "Se", "Se", "Se", "Se", "Ta", "Ta", "Ta", "Ta", "Ta", "Ta", "Ta", "Ta", "Ta", "Ta", "Ta", "Ta", "Ta", "Ta", "Ta", "Ta", "Ta", "Ta", "Ta", "Se", "Se", "Se", "Se", "Se", "Se", "Se", "Se", "Se", "Se", "Se", "Se", "Se", "Se", "Se", "Se", "Se", "Se", "Se"], "positions_A": [[-31.487, 23.678, 24.788], [-29.493, 25.667, 26.637], [-29.504, 25.682, 22.34], [-31.493, 25.672, 23.57], [-29.504, 23.674, 23.559], [-31.507, 23.675, 20.484], [-31.49, 27.667, 24.792], [-29.496, 29.655, 26.642], [-29.5, 29.661, 22.346], [-31.491, 29.659, 23.574], [-29.502, 27.662, 23.566], [-31.485, 27.65, 20.498], [-27.505, 23.68, 24.77], [-25.51, 25.669, 26.624], [-25.514, 25.681, 22.326], [-27.509, 25.672, 23.554], [-25.515, 23.68, 23.545], [-27.534, 23.658, 20.49], [-27.504, 27.661, 24.779], [-25.508, 29.65, 26.63], [-25.521, 29.664, 22.332], [-27.509, 29.656, 23.563], [-25.517, 27.66, 23.551], [-27.531, 27.656, 20.482], [-23.521, 19.702, 24.764], [-21.532, 21.702, 26.623], [-21.525, 21.691, 22.321], [-23.52, 21.696, 23.54], [-21.524, 19.71, 23.549], [-23.499, 19.721, 20.474], [-23.521, 23.683, 24.764], [-21.529, 25.681, 26.62], [-21.531, 25.675, 22.32], [-23.522, 25.676, 23.54], [-21.528, 23.692, 23.544], [-23.517, 23.695, 20.464], [-23.52, 27.668, 24.766], [-21.527, 29.659, 26.62], [-21.53, 29.661, 22.324], [-23.523, 29.656, 23.546], [-21.529, 27.67, 23.542], [-23.53, 27.652, 20.47], [-19.539, 19.71, 24.777], [-17.548, 21.703, 26.634], [-17.541, 21.696, 22.339], [-19.533, 21.699, 23.552], [-17.543, 19.708, 23.563], [-19.522, 19.713, 20.471], [-19.539, 23.694, 24.769], [-17.549, 25.688, 26.628], [-17.538, 25.677, 22.328], [-19.534, 25.682, 23.545], [-17.54, 23.695, 23.556], [-19.52, 23.695, 20.473], [-15.552, 15.718, 24.793], [-13.561, 17.707, 26.644], [-13.558, 17.703, 22.353], [-15.552, 17.71, 23.573], [-13.56, 15.713, 23.57], [-15.544, 15.708, 20.508], [-15.553, 19.704, 24.789], [-13.562, 21.697, 26.643], [-13.557, 21.693, 22.355], [-15.55, 21.701, 23.568], [-13.558, 19.703, 23.571], [-15.544, 19.719, 20.517], [-15.554, 23.691, 24.786], [-13.562, 25.685, 26.64], [-13.56, 25.68, 22.348], [-15.548, 25.685, 23.56], [-13.56, 23.69, 23.568], [-15.551, 23.71, 20.487], [0.889, 6.699, 16.906], [0.443, 3.403, 16.882], [0.038, 0.053, 16.814], [-1.847, 8.842, 17.015], [-2.23, 5.506, 16.947], [-2.686, 2.134, 16.926], [-4.601, 10.915, 16.954], [-5.033, 7.602, 16.896], [-5.394, 4.241, 16.941], [-7.729, 9.71, 16.921], [-8.15, 6.278, 16.918], [-10.428, 11.794, 16.846], [-10.865, 8.435, 16.956], [-11.266, 5.081, 16.907], [-13.167, 13.903, 16.927], [-13.601, 10.497, 16.958], [-14.003, 7.178, 16.956], [-16.335, 12.627, 16.96], [-16.736, 9.28, 16.927], [-1.058, 7.134, 15.259], [-1.534, 3.683, 15.243], [1.982, 8.287, 15.224], [-3.729, 9.167, 15.269], [-4.164, 5.795, 15.279], [-4.693, 2.355, 15.268], [-6.509, 11.244, 15.24], [-7.058, 7.864, 15.252], [-7.324, 4.404, 15.262], [-9.679, 9.886, 15.227], [-10.1, 6.688, 15.233], [-12.496, 12.032, 15.26], [-12.776, 8.678, 15.249], [-13.198, 5.443, 15.236], [-15.129, 14.062, 15.232], [-15.532, 10.885, 15.251], [-15.93, 7.479, 15.264], [1.709, 4.902, 15.208], [-18.628, 9.62, 15.21], [0.858, 6.718, 13.553], [0.423, 3.408, 13.546], [0.037, 0.04, 13.613], [-1.855, 8.849, 13.53], [-2.252, 5.52, 13.588], [-2.714, 2.153, 13.575], [-4.578, 10.912, 13.562], [-5.012, 7.596, 13.639], [-5.384, 4.244, 13.608], [-7.717, 9.7, 13.564], [-8.134, 6.275, 13.584], [-10.446, 11.797, 13.631], [-10.881, 8.428, 13.515], [-11.268, 5.07, 13.568], [-13.147, 13.9, 13.597], [-13.595, 10.501, 13.566], [-14.017, 7.187, 13.552], [-16.31, 12.61, 13.504], [-16.707, 9.266, 13.57], [-0.35, 5.173, 10.46], [-0.769, 1.818, 10.46], [2.796, 6.431, 10.46], [-3.076, 7.27, 10.46], [-3.495, 3.915, 10.46], [0.07, 8.528, 10.46], [-5.802, 9.367, 10.46], [-6.221, 6.012, 10.46], [-6.641, 2.656, 10.46], [-8.948, 8.109, 10.46], [-9.367, 4.753, 10.46], [-11.674, 10.206, 10.46], [-12.093, 6.85, 10.46], [-8.528, 11.464, 10.46], [-14.4, 12.303, 10.46], [-14.819, 8.948, 10.46], [-11.254, 13.561, 10.46], [-17.546, 11.045, 10.46], [-17.965, 7.689, 10.46], [-1.118, 6.99, 8.79], [-1.538, 3.635, 8.79], [2.027, 8.248, 8.79], [-3.845, 9.087, 8.79], [-4.264, 5.732, 8.79], [-4.684, 2.377, 8.79], [-6.571, 11.184, 8.79], [-6.99, 7.829, 8.79], [-7.41, 4.474, 8.79], [-9.716, 9.926, 8.79], [-10.136, 6.571, 8.79], [-12.443, 12.023, 8.79], [-12.862, 8.668, 8.79], [-13.282, 5.313, 8.79], [-15.169, 14.12, 8.79], [-15.588, 10.765, 8.79], [-16.008, 7.41, 8.79], [1.608, 4.893, 8.79], [-18.734, 9.507, 8.79], [-0.35, 5.173, 7.11], [-0.769, 1.818, 7.11], [2.796, 6.431, 7.11], [-3.076, 7.27, 7.11], [-3.495, 3.915, 7.11], [0.07, 8.528, 7.11], [-5.802, 9.367, 7.11], [-6.221, 6.012, 7.11], [-6.641, 2.656, 7.11], [-8.948, 8.109, 7.11], [-9.367, 4.753, 7.11], [-11.674, 10.206, 7.11], [-12.093, 6.85, 7.11], [-8.528, 11.464, 7.11], [-14.4, 12.303, 7.11], [-14.819, 8.948, 7.11], [-11.254, 13.561, 7.11], [-17.546, 11.045, 7.11], [-17.965, 7.689, 7.11]]}}], "notes_on_the_results": {"notes": ["in the first cell, the contact's top layer has distorted, by up to 0.13 Å, as in a charge density wave that fits this cell or by the sheet's pull, while the slab's bottom was held flat, so the barriers include any change that this makes in the contact", "in the second cell, the contact's top layer has distorted, by up to 0.12 Å, as in a charge density wave that fits this cell or by the sheet's pull, while the slab's bottom was held flat, so the barriers include any change that this makes in the contact"]}, "run_times": ["starting structure from the learned potential PET-MAD, 2 runs (150 to 186 atoms): 37 to 68 s each on 16 vCPUs (AMD EPYC, Intel Xeon).", "r²SCAN+rVV10 relaxation in our DFT code, 4 runs (150 to 186 atoms): 2,288 to 5,893 s each on 60 vCPUs (AMD EPYC).", "r²SCAN+rVV10 single point in our DFT code, 2 runs (150 to 186 atoms): 214 to 733 s each on 60 vCPUs (AMD EPYC).", "r²SCAN+rVV10 single points on the whole and its two parts in our DFT code (150 atoms): 334 s on 60 vCPUs (AMD EPYC).", "r²SCAN+rVV10 single points on the whole and its two parts in our DFT code (186 atoms): 608 s on 60 vCPUs (AMD EPYC).", "single point in r²SCAN+rVV10, in our DFT code (90 atoms): 140 s on 16 vCPUs (AMD EPYC).", "single point in r²SCAN+rVV10, in our DFT code (114 atoms): 107 s on 32 vCPUs (AMD EPYC).", "HSE06 run on the free sheet of BiOI for its spin–orbit shifts, without the coupling, started from r²SCAN, in our DFT code (6 atoms): 30 s on 16 vCPUs (Intel Xeon).", "HSE06 run on the free sheet of BiOI for its spin–orbit shifts, with the coupling, started from r²SCAN, in our DFT code (6 atoms): 369 s on 16 vCPUs (Intel Xeon)."]}